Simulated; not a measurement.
{"formula": "Cr2Ta2O11", "space_group": "R-3m", "property": "electronic permittivity and Born charges", "method": {"name": "HSE06 perturbation theory, with the ions held, on the structure from r²SCAN+rVV10", "program": "dft", "known_error": "In our tests of HSE06 on 19 crystals without moments, the electronic permittivity was typically 2% from the measured one, and at worst 35% too low."}, "notes": ["The indices and the reflectance, at normal incidence, hold well below the gap and above the vibrations, and the polarisability is by Clausius and Mossotti's relation. A single permittivity is a mean over directions, and the single index and the reflectance follow from the mean electronic permittivity. The principal indices are listed lowest first, and the birefringence is their spread.", "Tensors have x along a and y in the plane of a and b, and a Born tensor is that of the atom at its site's listed position, with a row for each direction of the field. An element's sites are numbered in the structure's order.", "The structure's stability wasn't tested in HSE06.", "The values leave out spin–orbit coupling.", "The remaining notes are on the crystal's structure and ground state.", "The gap in r²SCAN+rVV10 is typically 20 to 30% too narrow, by our tests."], "structure": {"cell": {"a": 5.527, "c": 23.794}, "sites": [["Cr", "6c", 0, 0, 0.3815], ["Ta", "6c", 0, 0, 0.1236], ["O", "6c", 0, 0, 0.3157], ["O", "9d", 0.5, 0, 0.5], ["O", "18h", 0.1645, 0.8355, 0.5957]], "relaxed_in": "r²SCAN+rVV10", "starting_structure": "a calculated one from the Open Quantum Materials Database"}, "values": {"electronic_permittivity": 4.35, "refractive_index": 2.09, "principal_refractive_indices": [1.95, 2.15, 2.15], "birefringence": 0.2, "reflectance_below_the_gap": 0.124, "electronic_polarisability_Å3_per_formula_unit": 26.4, "electronic_permittivity_tensor": [[4.62, 0, 0], [0, 4.62, 0], [0, 0, 3.8]], "born_charges_e": [{"site": "Cr", "mean": 4.43, "tensor": [[4.93, 0, 0], [0, 4.93, 0], [0, 0, 3.43]]}, {"site": "Ta", "mean": 8.93, "tensor": [[9.74, 0, 0], [0, 9.74, 0], [0, 0, 7.3]]}, {"site": "O1", "mean": -0.98, "tensor": [[-0.36, 0, 0], [0, -0.36, 0], [0, 0, -2.22]]}, {"site": "O2", "mean": -3.21, "tensor": [[-1.42, 0, 0], [0, -5.71, 2.69], [0, 2.08, -2.51]]}, {"site": "O3", "mean": -2.52, "tensor": [[-4.06, 1.85, 2.0], [1.85, -1.92, -1.15], [1.41, -0.81, -1.58]]}]}, "ground_state": {"method": "r²SCAN+rVV10", "program": "dft", "energy_above_hull_meV_per_atom": 0, "magnetic_order": "none"}, "run_times": {"this_property": ["HSE06 single point (15 atoms, 25 k-points): 9 s on 16 vCPUs (AMD EPYC).", "HSE06 DFPT permittivity and Born charges with their ground state (15 atoms, 25 k-points, further k-points of its own for the field's response): 44 s on 16 vCPUs (AMD EPYC).", "Together these used 14 vCPU-minutes."]}}